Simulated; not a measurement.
{"formula": "Cu2HgGeSeS3", "space_group": "Cm", "property": "point defect", "of": {"defect": "S on Se's site"}, "method": {"name": "HSE06 supercell at one k-point, with the atoms held where r²SCAN left them after a search in PBEsol, and corrected for its size", "program": "VASP 6.6.1, with our DFT code for the band gap and the permittivities, and pydefect 0.10.1 for the correction"}, "notes": ["Charges from +2 to −2 were calculated, in a supercell of 48 atoms whose images lie 10.3 Å apart. There, at one mean-value k-point, away from Γ, VASP relaxed 16 defect structures with PBEsol, and then, with r²SCAN, the best at each charge that the defect held. A relaxation stops, often at its first step in the second functional, once it is predicted to gain under 4 meV more in the first or 8 meV in the second, and that gain is counted. One that runs out of steps may have up to 50 meV left. The size correction (after Kumagai and Oba) uses a static permittivity of 12.9 to 16.3 by axis, from our DFT code's perturbation theory with r²SCAN. That functional gives this crystal a direct gap of only 0.24 eV, so the permittivity is a rough one, from a coarse k-mesh that avoids the points of high symmetry.", "VASP then ran HSE06 on one of the defect's structures and on the perfect cell, with the atoms held. Those are the states that were stable in r²SCAN or might become so, and the hybrid hasn't tested any other charge. The valence-band top is the perfect cell's highest level, moved by r²SCAN's step from its k-point to the true top, and the gap of 0.9 eV is HSE06's by our DFT code. These values leave out spin–orbit coupling, which hardly changes the ground state's gap.", "An electron that might trap itself beside it wasn't sought. Only the nearest neighbours are listed, so longer bonds may be left out.", "The remaining notes are on the crystal's structure and ground state.", "r²SCAN puts Cu's and Ag's filled d levels too high, so such a compound's gap is typically 0.6 to 1.1 eV too narrow, and can close."], "structure": {"cell": {"a": 7.894, "b": 7.877, "c": 6.596, "beta": 126.21}, "sites": [["Cu", "4b", 0, 0.2351, 0], ["Hg", "2a", 0.4911, 0, 0.4839], ["Ge", "2a", 0.9815, 0, 0.4806], ["Se", "2a", 0.3548, 0, 0.7649], ["S", "2a", 0.8938, 0, 0.7505], ["S", "4b", 0.3546, 0.2751, 0.2156]], "relaxed_in": "r²SCAN", "starting_structure": "a calculated one from the Open Quantum Materials Database"}, "values": {"host_band_gap_eV": 0.94, "stable_charges": [0], "transition_levels": []}, "ground_state": {"method": "r²SCAN", "program": "our DFT code", "energy_above_hull_meV_per_atom": 24, "magnetic_order": "none"}, "notes_on_the_results": {"notes": ["The defect is neutral at every Fermi level, with no level found in the gap. No positive state was found to be stable in the gap. No negative state was found to be stable in the gap.", "Counting from the valence-band top, the study from r²SCAN's energies, in the same gap, has no level in the gap.", "At a charge of 0, it has 1 Ge at 2.28 Å, 2 Cu at 2.31 Å and 1 Hg at 2.57 Å, where Se had 1 Ge at 2.38 Å, 2 Cu at 2.44 Å and 1 Hg at 2.64 Å."], "on_the_method": {"known_error": "This sort of defect wasn't checked systematically, but donors' levels deeper than 0.1 eV were 0.3 eV from measured ones on average, and anion vacancies' 0.5 eV."}}, "run_times": {"this_property": ["Our DFT code, r²SCAN single point (8 atoms, 60 k-points): 10 s on 4 vCPUs (AMD EPYC).", "Our DFT code, HSE06 single point with band energies, 2 runs (8 atoms, 100 k-points): 84 s (bands at 3 k-points) and 1.8 min (bands at 5 k-points) on 16 vCPUs (AMD EPYC).", "Our DFT code, HSE06 single point (8 atoms, 100 k-points): 56 s on 16 vCPUs (AMD EPYC).", "Our DFT code, r²SCAN single point with band energies (8 atoms, 128 k-points, bands at 4 k-points): 15 s on 4 vCPUs (AMD EPYC).", "Our DFT code, r²SCAN DFPT permittivity and Born charges with their ground state (8 atoms, 60 k-points): 2.8 min on 16 vCPUs (AMD EPYC).", "Our DFT code, r²SCAN DFPT Γ-point phonons with their ground state (8 atoms, 60 k-points): 13 min on 16 vCPUs (AMD EPYC).", "pydefect, finite-size charge corrections, 14 runs: 2 to 3 s each on 4 vCPUs, summing to 31 s.", "Its runs, timed or not, include those on the perfect crystal, and the semilocal search for the defect's structures."]}}